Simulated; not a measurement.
{"what": "The passage of one Li atom through monolayer 1H-WS₂ with one S vacancy in the upper face.", "series": ["Metals through monolayer 1H-WS₂ with one S vacancy in the upper face (the metal changes)", "Li through openings in monolayer 1H-WS₂ (the opening changes)", "Li through sheets with one chalcogen vacancy in the upper face (the sheet changes)"], "method": "Plane-wave PAW DFT in our DFT code, with a smooth cutoff about 330 eV, Gaussian smearing of 0.01 eV, a dipole correction and a search for lower electronic states at each minimum and top. Structures, and every value that names no other method, are from r²SCAN+rVV10 on Γ alone, at its own lattice constant. The values of HSE06+rVV10, rev-vdW-DF2, RPBE are single points at those structures, and not their own minima or saddles. HSE06's rVV10 has our DFT code's own fitted damping. RPBE has no dispersion. Each value under energies includes the change that r²SCAN+rVV10 gave on a Γ-centred 3×3 k-mesh. The periodic cell is neutral, with one guest, and the sheet free-standing, with no substrate, metal film or field. Energies are static, with no zero-point or thermal terms, and with collinear spin and no spin–orbit coupling.", "search": "The learned potential PET-MAD-S 1.6 proposed the structures: it dropped the atom on up to ten spots of each face (or of one, where they're alike) and put it at 16 random places in the sheet, all within 2.4 Å of the defect's middle, and relaxed 7 ways through, of which 2 had their minima relaxed in DFT. The minima and tops given here were then relaxed in r²SCAN+rVV10, with every atom free and the cell fixed, the tops by a climbing elastic band. The atom was also dropped into the widest channel in r²SCAN+rVV10 itself. The path is the lowest over all those hops, which may be joined through copies by symmetry. Hops that looked far lower than the highest weren't climbed. No path was tried on which the atom stays behind in place of one of the sheet's, so a lower route may exist.", "lab_check": "The barriers are unchecked, as we found no measured one for a metal's passage through a known opening. Against related measurements, mostly on supported sheets or bulk crystals, r²SCAN+rVV10 missed two of our marks. Taking a top under the free atom's energy plus 0.3 eV as passable, it gave 4 of 5 reported outcomes (3 of them inferred with DFT's help), but not the only one that was blocked, Au at bilayer silica. For K on graphene it gave a binding 46% (0.46 eV) stronger, and a height just over 7% lower, than those on graphite, against marks of 25% and 7%. It met our marks on 6 bond lengths in graphene's holes (1.2% off on average; 4 are EXAFS fits of N-doped carbon powders) and on adatoms' sites and magnetism (5 of 6 right, but not Co's site).", "known_errors": "The search can miss a lower path or minimum. A second one, with other random starts and twice the effort, moved 5 of 58 random cases' barriers by over 0.1 eV: one down by 0.4 eV (53%), and four up by 8 to 14%. Another learned potential led DFT to a barrier over 0.1 eV lower in 2 of 27 (by 4 to 5%), and to such a deeper minimum in 1 of 28 (by 7% of its binding). Cells about twice as large moved 10 barriers by 0.05 eV on average (1.5% of their mean, but 45% of the smallest), and their binding energies by up to 7%, though the cases that depend most on the k-mesh weren't among them. In 4 cases VASP, on the same structures, differed by up to 0.02 eV in the barrier (at most 8%) and up to 0.13 eV in the binding energy (29% of that one).", "definitions": "A minimum counts if the guest has pulled none of the sheet's atoms from its place and lies within 3.2 Å of the defect's axis, or else only where no other was found. A landing is the lowest such one that an atom dropped from that side relaxed into, which can lie within the sheet, or at which the proposed paths stopped at over 2.1 Å from the middle on that side, if the way from there has the same top. A barrier is the path's top over that landing, so it leaves out the energy to get away again afterwards. The binding energy is the free atom's and the empty sheet's, less that of the deepest minimum that counts, which needn't lie on the path. A height is over the sheet's middle plane, as that lies about the atom. The solid metal is bcc Li.", "empty_sheet": {"cell": "W27S53", "unstrained_lattice_constant_A": 3.17, "faces_are_alike": false, "widest_straight_channel_radius_to_the_nuclei_A": 1.76, "cell_moment_muB": {"r²SCAN+rVV10": 0.0, "HSE06+rVV10": 0.0, "rev-vdW-DF2": 0.0, "RPBE": 0.0}, "highest_filled_and_lowest_empty_level_from_the_upper_vacuum_eV": {"r²SCAN+rVV10": [-5.93, -4.42], "HSE06+rVV10": [-6.2, -4.24]}, "about": "This is the lowest form that was found from starts near the plain cut. One whose atoms have hopped to other sites could be lower.", "largest_move_as_the_opening_relaxed_A": 0.14}, "free_atom_moment_muB": {"r²SCAN+rVV10": 1.0, "HSE06+rVV10": 1.0, "rev-vdW-DF2": 1.0, "RPBE": 1.0}, "energies": {"barrier_from_above_eV": {"r²SCAN+rVV10": 5.38, "HSE06+rVV10": 5.34, "rev-vdW-DF2": 5.33, "RPBE": 5.42}, "barrier_from_below_eV": {"r²SCAN+rVV10": 5.19, "HSE06+rVV10": 5.12, "rev-vdW-DF2": 5.13, "RPBE": 5.18}, "binding_energy_eV": {"r²SCAN+rVV10": 2.44, "HSE06+rVV10": 2.51, "rev-vdW-DF2": 2.26, "RPBE": 2.01}, "top_over_the_free_atom_eV": {"r²SCAN+rVV10": 2.94, "HSE06+rVV10": 2.83, "rev-vdW-DF2": 3.07, "RPBE": 3.4}, "deepest_minimum_over_the_solid_metal_eV": {"r²SCAN+rVV10": -0.82}, "top_over_the_solid_metal_eV": {"r²SCAN+rVV10": 4.56}, "deepest_minimum_over_an_adatom_on_the_perfect_sheet_eV": {"r²SCAN+rVV10": -0.99, "HSE06+rVV10": -1.09, "rev-vdW-DF2": -0.97, "RPBE": -1.07}, "top_over_an_adatom_on_the_perfect_sheet_eV": {"r²SCAN+rVV10": 4.39, "HSE06+rVV10": 4.25, "rev-vdW-DF2": 4.36, "RPBE": 4.35}}, "agreement": {"barrier_from_above": "The 4 functionals span 0.09 eV (2% of r²SCAN+rVV10's value), and agree on the sign.", "binding_energy": "The 4 functionals span 0.50 eV (20% of r²SCAN+rVV10's value), and agree on the sign.", "top_over_the_free_atom": "The 4 functionals span 0.57 eV (19% of r²SCAN+rVV10's value), and agree on the sign."}, "rates": {"about": "log₁₀ of the passages a second of an atom at the upper landing, by Arrhenius's law with an assumed, and not calculated, attempt frequency of 10¹³ per second. It leaves out getting away on the far side, and the atom's leaving by easier ways.", "at_100_C": {"r²SCAN+rVV10": -59.7, "HSE06+rVV10": -59.1, "rev-vdW-DF2": -59.0, "RPBE": -60.2, "spread_in_decades": 1.2}, "at_400_C": {"r²SCAN+rVV10": -27.3, "HSE06+rVV10": -27.0, "rev-vdW-DF2": -26.9, "RPBE": -27.6, "spread_in_decades": 0.7}}, "landing_from_above": {"height_A": 2.39, "nearest_neighbours_A": {"S": [2.69, 2.7], "W": [2.9, 2.91]}, "guest_hirshfeld_moment_muB": 0.02, "guest_bader_charge_e": 0.91, "largest_move_of_a_sheet_atom_A": 0.09, "cell_moment_muB": {"r²SCAN+rVV10": 1.0, "HSE06+rVV10": 1.0, "rev-vdW-DF2": 1.0, "RPBE": 1.0}, "highest_filled_and_lowest_empty_level_from_the_upper_vacuum_eV": {"r²SCAN+rVV10": [-4.72, -4.1], "HSE06+rVV10": [-5.0, -3.93]}}, "landing_from_below": {"height_A": -3.04, "nearest_neighbours_A": {"S": [2.37, 2.38, 2.4], "W": [3.01]}, "guest_hirshfeld_moment_muB": 0.0, "guest_bader_charge_e": 0.91, "largest_move_of_a_sheet_atom_A": 0.08, "cell_moment_muB": {"r²SCAN+rVV10": 1.0, "HSE06+rVV10": 1.0, "rev-vdW-DF2": 1.0, "RPBE": 1.0}, "highest_filled_and_lowest_empty_level_from_the_upper_vacuum_eV": {"r²SCAN+rVV10": [-4.86, -4.27], "HSE06+rVV10": [-5.17, -4.09]}}, "top_of_the_path": {"height_A": -0.12, "nearest_neighbours_A": {"W": [2.17, 2.17, 2.21], "S": [2.28, 2.28, 2.29, 2.43, 2.43, 2.43]}, "guest_hirshfeld_moment_muB": 0.03, "guest_bader_charge_e": 0.79, "largest_move_of_a_sheet_atom_A": 0.35, "cell_moment_muB": {"r²SCAN+rVV10": 1.0, "HSE06+rVV10": 1.0, "rev-vdW-DF2": 1.0, "RPBE": 1.0}, "highest_filled_and_lowest_empty_level_from_the_upper_vacuum_eV": {"r²SCAN+rVV10": [-5.39, -4.83], "HSE06+rVV10": [-5.74, -4.67]}, "energy_of_bending_the_sheet_alone_eV": 2.72}, "path": {"about": "From above to below, in r²SCAN+rVV10, without the finer mesh. Energies count from the landing from above, and the images' include the smearing's entropy.", "steps": [{"minimum_eV": 0.0, "height_A": 2.39, "nearest_neighbours_A": {"S": [2.69, 2.7], "W": [2.9, 2.91]}}, {"hop": "not climbed, as it looked far lower than the highest"}, {"minimum_eV": 0.4, "height_A": 3.14, "nearest_neighbours_A": {"S": [2.42, 2.42, 2.43]}}, {"hop": "climbed", "top_eV": 5.35, "images_height_A": [3.14, 1.99, 0.9, -0.12, -1.14, -2.03, -2.97, -3.23, -3.04], "images_eV": [0.4, 1.65, 4.54, 5.35, 3.86, 1.57, 0.44, 0.43, 0.19], "images_cell_moment_muB": [1.0, 1.0, 1.0, 1.0, 1.0, 1.0, 1.0, 1.0, 1.0]}, {"minimum_eV": 0.19, "height_A": -3.04, "nearest_neighbours_A": {"S": [2.37, 2.38, 2.4], "W": [3.01]}}], "crosses_this_far_from_the_axis_A": 3.6, "higher_paths_tops_eV": [5.56]}, "structures": {"about": "Cartesian positions in Å, from r²SCAN+rVV10, of the guest and of 24 of the sheet's atoms about its way.", "cell": [[14.265, 8.236, 0.0], [-14.265, 8.236, 0.0], [0.0, 0.0, 17.0]], "empty": ["W 1.51 0.87 -0.09", "S 3.07 0.00 1.52", "S 3.16 0.02 -1.60", "S -4.74 2.74 1.58", "S -4.76 2.75 -1.55", "W -1.51 0.87 -0.09", "S 0.00 0.00 -1.70", "W -3.16 3.64 0.00", "S -1.54 2.66 1.52", "S -1.60 2.73 -1.60", "W 0.00 3.63 -0.03", "S 1.54 2.66 1.52", "S 1.60 2.73 -1.60", "S 0.00 5.45 1.56", "W -3.14 -1.81 -0.03", "S -1.54 -2.66 1.52", "S -1.56 -2.75 -1.60", "W 0.00 -1.75 -0.09", "S 1.54 -2.66 1.52", "S 1.56 -2.75 -1.60", "S -4.72 -2.72 1.56", "W -4.73 0.92 0.01", "S -3.07 0.00 1.52", "S -3.16 0.02 -1.60"], "landing_from_above": ["Li -0.51 -0.27 2.29", "W 1.49 0.85 -0.06", "S 3.06 -0.02 1.54", "S 3.15 0.02 -1.58", "S -4.74 2.75 1.56", "S -4.76 2.75 -1.56", "W -1.54 0.95 -0.13", "S -0.01 -0.01 -1.69", "W -3.16 3.66 -0.01", "S -1.55 2.69 1.52", "S -1.60 2.78 -1.63", "W -0.01 3.64 -0.04", "S 1.51 2.66 1.54", "S 1.59 2.72 -1.58", "S 0.00 5.46 1.56", "W -3.14 -1.81 -0.03", "S -1.51 -2.66 1.52", "S -1.59 -2.76 -1.61", "W 0.06 -1.80 -0.12", "S 1.56 -2.69 1.52", "S 1.61 -2.78 -1.63", "S -4.72 -2.72 1.56", "W -4.74 0.92 0.00", "S -3.06 0.02 1.52", "S -3.19 0.00 -1.61"], "landing_from_below": ["Li -1.61 0.94 -3.13", "W 1.58 0.86 -0.12", "S 3.09 -0.01 1.53", "S 3.21 0.01 -1.62", "S -4.74 2.73 1.56", "S -4.77 2.75 -1.56", "W -1.58 0.85 -0.12", "S 0.02 0.00 -1.70", "W -3.17 3.64 -0.01", "S -1.55 2.63 1.49", "S -1.59 2.78 -1.61", "W 0.02 3.62 -0.04", "S 1.55 2.64 1.51", "S 1.61 2.75 -1.61", "S 0.00 5.44 1.56", "W -3.16 -1.82 -0.04", "S -1.54 -2.64 1.53", "S -1.56 -2.75 -1.59", "W 0.01 -1.73 -0.07", "S 1.54 -2.64 1.54", "S 1.56 -2.75 -1.59", "S -4.73 -2.73 1.56", "W -4.76 0.92 -0.01", "S -3.10 -0.01 1.51", "S -3.23 -0.01 -1.63"], "top_of_the_path": ["Li -3.13 1.81 -0.13", "W 1.58 0.86 -0.13", "S 3.09 -0.02 1.51", "S 3.22 0.00 -1.64", "S -4.70 2.71 1.49", "S -4.73 2.73 -1.50", "W -1.22 0.70 -0.02", "S 0.12 -0.07 -1.78", "W -3.13 3.98 0.01", "S -1.55 2.67 1.49", "S -1.57 2.72 -1.52", "W 0.03 3.65 -0.02", "S 1.55 2.64 1.52", "S 1.61 2.74 -1.61", "S 0.00 5.47 1.57", "W -3.14 -1.84 -0.02", "S -1.51 -2.66 1.52", "S -1.57 -2.77 -1.61", "W 0.05 -1.80 -0.13", "S 1.56 -2.67 1.51", "S 1.61 -2.79 -1.63", "S -4.74 -2.73 1.57", "W -5.01 0.72 0.01", "S -3.09 0.00 1.49", "S -3.14 0.00 -1.52"]}, "notes_on_the_results": {"doubts": ["The path crosses the sheet about 3.6 Å from the defect's middle, and so beside the opening."]}, "run_times": ["relaxation with r²SCAN+rVV10 in our DFT code (3 atoms): 5 s on 8 vCPUs (AMD EPYC).", "starting structures, relaxed by the learned potential PET-MAD-S 1.6 (80 atoms): 53 s on 4 vCPUs (AMD EPYC).", "r²SCAN+rVV10 relaxations in our DFT code, with searches for lower electronic states, 23 runs (80 to 81 atoms): 63 to 328 s each on 16 vCPUs (AMD EPYC, Intel Xeon).", "a search for resting places and paths, by the learned potential PET-MAD-S 1.6 (81 atoms): 1,632 s on 8 vCPUs (AMD EPYC).", "r²SCAN+rVV10 climbing elastic band in our DFT code, with a search for lower electronic states at its top, 2 runs (81 atoms): 865 to 917 s each on 16 vCPUs (AMD EPYC).", "single points in our DFT code, with searches for lower electronic states, by r²SCAN+rVV10, rev-vdW-DF2, RPBE, 5 runs (1 to 81 atoms): 42 to 916 s each on 16 vCPUs (AMD EPYC, Intel Xeon).", "HSE06+rVV10 single point in our DFT code, started from r²SCAN+rVV10's, with searches for lower electronic states, 5 runs (1 to 81 atoms): 14 to 53 s each on one H200.", "single points in our DFT code, with searches for lower electronic states, by r²SCAN+rVV10 (80 atoms): 216 s on 16 vCPUs (AMD EPYC).", "r²SCAN+rVV10 relaxation of the solid metal in our DFT code (1 atoms): 13 s on 8 vCPUs (AMD EPYC)."]}